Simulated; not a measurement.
{"formula": "GdS2", "space_group": "P2_1/c", "property": "orbital make-up of the electronic states", "method": {"name": "r²SCAN, with Löwdin's projections of the states", "program": "our DFT code", "known_error": "In our tests on 61 crystals, our DFT code and VASP agreed within 0.05 eV on a centre and 1 point on a share nine times in ten, but another choice of orbitals often changes a share by 10 to 60% of itself, and typically moves a centre by 0.1 eV, or by 0.3 for an early metal's d and 0.7 for a metal's p."}, "notes": ["Our DFT code projects the states on free atoms' orbitals, made orthogonal by Löwdin's method, and our own script averages over energy, so counts and shares are approximate.", "A shell's centre is the mean energy of the middle 80% of its filled states, over all its element's atoms, and its marks are the means around their 10% and 90% points. Its count includes its share of the bonds, so a formally empty shell has one too.", "r²SCAN puts Gd's filled 4f states about 3 eV too high, and its empty ones too low.", "Energies are from the valence-band top, and states are counted down to −12 eV, or −17 for Gd 5d and S 3p. A shell may have gaps between its marks, so its centre is a mean and needn't be a level. Weight in a distant band can pull a mark far out, and the centre too.", "The shares of the highest filled and the lowest empty state are means over any states that are degenerate with them. Those within 0.3 eV can differ, since a flatter band nearby can outweigh that state.", "The rest of the states lies in shells that aren't named, such as most elements' outer s, or in no orbital, as between the atoms. Most metals' empty p shells aren't projected on, so their neighbours' counts and shares take in part of that weight.", "The d shell of Gd is wide enough to take in part of the neighbours' states, so its weight in the filled states can be too high.", "These states are calculated without spin–orbit coupling, which would split Gd 4f.", "The remaining notes are on the crystal's structure and ground state.", "r²SCAN can choose the wrong magnetic order, or give one to a crystal that really has none."], "structure": {"cell": {"a": 7.956, "b": 3.952, "c": 7.915, "beta": 90.15}, "sites": [["Gd", "4e", 0.2243, 0.2112, 0.3706], ["S", "4e", 0.1321, 0.7377, 0.1257], ["S", "4e", 0.4967, 0.6584, 0.3906]], "relaxed_in": "r²SCAN", "starting_structure": "a calculated one from the Materials Project"}, "values": {"filled_shells": {"Gd 5d": {"electrons_per_atom": 1.8, "centre_eV": null, "lower_mark_eV": null, "upper_mark_eV": -1.7}, "Gd 4f": {"electrons_per_atom": 7.1, "centre_eV": -5.08, "lower_mark_eV": -5.2, "upper_mark_eV": -5.0}, "S 3p": {"electrons_per_atom": 4.5, "centre_eV": -3.08, "lower_mark_eV": -5.6, "upper_mark_eV": -1.3}}, "shares_within_0.3_eV_of_the_valence_band_top_percent": {"S 3p": 87, "Gd 5d": 4, "Gd 4f": 2, "the rest": 6}, "shares_within_0.3_eV_of_the_conduction_band_bottom_percent": {"Gd 5d": 83, "Gd 4f": 5, "S 3p": 3, "the rest": 8}, "shares_of_the_highest_filled_state_percent": {"S 3p": 87, "Gd 5d": 4, "Gd 4f": 3, "the rest": 6}, "shares_of_the_lowest_empty_state_percent": {"Gd 5d": 88, "Gd 4f": 3, "S 3p": 2, "the rest": 8}}, "ground_state": {"method": "r²SCAN", "program": "our DFT code", "energy_above_hull_meV_per_atom": 5, "magnetic_order": "antiferromagnetic"}, "notes_on_the_results": {"notes": ["Part of Gd 5d lies far down, among the s bands, which pull its lower mark down to −12.5 eV, and can pull its centre too, which comes out at −4.31 eV, so neither is given as a value.", "The remaining notes are on the crystal's structure and ground state.", "At its size, the gap in r²SCAN is typically 20 to 40% too narrow, by our tests, and can be under half the real one."]}, "run_times": {"this_property": ["Our DFT code, r²SCAN single point with density of states (12 atoms, 128 k-points, 686-point k-mesh for the density of states, spin-polarised): 1.8 min on 16 vCPUs (AMD EPYC)."]}}